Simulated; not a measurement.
{"reaction": "SnH3(iPr) → SnH4 + propene", "what": "β-Hydride elimination from iPr in trihydrido(isopropyl)tin, in the gas", "ligands": {"iPr": "isopropyl"}, "about": "Each species is calculated as one uncharged molecule in vacuum, in its lowest form found, whatever its form in a real solid, liquid or vapour. Molecules are chosen to fill series, and some have never been made.", "series": ["β-Hydride elimination from iPr in MH3(iPr), in the gas", "β-Hydride elimination from X in SnH3X, in the gas", "β-Hydride elimination from iPr in Sn(iPr)Z3, in the gas"], "method": {"program": "The DFT code, in Gaussian basis sets, with all electrons and scalar relativity (X2C).", "structures": "Shapes, conformers and spins were searched with the learned potential OrbMol-v2. The lowest few of each spin were then relaxed in PBE0-D3(BJ), which also gave the harmonic vibrations. That used x2c-TZVPPall on C and H, and the energies' basis on other atoms.", "energies": "Single points on those structures, each with a search for lower electronic states, in x2c-TZVPPall (quadruple zeta from K on) with added diffuse functions, and with no counterpoise correction. Open shells are unrestricted, and so is a singlet where that lowers it. Each species has the spin that is lowest in ωB97M-V, which is the main method. ωB97M(2) is a double hybrid.", "CCSD(T)": "On restricted Hartree–Fock orbitals, in x2c-TZVPPall, plus MP2's change on going to x2c-QZVPPall with added diffuse functions. Hf to Hg instead have cc-pwCVTZ-PP and cc-pwCVQZ-PP, with core potentials. The valence is correlated, with any shells just under it, and the rest is frozen. It isn't extrapolated to a complete basis.", "thermal_terms": "An ideal gas at 1 bar, of rigid rotors with PBE0-D3(BJ)'s unscaled harmonic vibrations. The entropy of modes under about 100 cm⁻¹ is damped by Grimme's formula. Only one conformer counts, so entropies and free energies of floppy molecules are rough. All the methods share these terms, and the spin–orbit shift.", "charges_and_bond_orders": "Intrinsic charges and spin populations come from the DFT code's own form of intrinsic atomic orbitals, and bond orders are Wiberg–Mayer indices in similar orbitals.", "spin_orbit_coupling": "Its shift is that of self-consistent two-component PBE0, in a triple-zeta basis with spin–orbit core potentials on heavy atoms. A light degenerate radical has its first-order lowering instead, and a free F, Cl or Br atom has its hydride's shift plus that lowering (an atom's from the DFT code's built-in PBE atom)."}, "check_against_measurements": "This kind of step is unchecked, as the check had no such case. On 16 measured enthalpies of reductive elimination (of H2, CH4, SiH4 or a halogen, mostly from groups 13 and 14), ωB97M-V is off by a mean of 11 kJ/mol (3.7%), and passes the marks that were set beforehand.", "check_of_the_search": "Of 139 random reactions that were searched again, with 2.5 times the effort and other random starts, 0 of 263 species and 2 of 32 saddles came out over 4 kJ/mol lower. The largest fall in a barrier was 41 kJ/mol (13%). The reaction enthalpies moved by a mean of 0.1 kJ/mol (0.04%). That leaves out 1 whose repeat hadn't ended.", "products_less_reactants": {"enthalpy_at_298_K_kJ_per_mol": {"ωB97M-V": 88.8, "PBE0-D3(BJ)": 99.8, "r²SCAN-D4": 91.0, "ωB97M(2)": 91.9, "CCSD(T)": 90.4}, "agreement": "The 5 values agree on its sign. They span 11 kJ/mol, or 12% of ωB97M-V's.", "its_parts_kJ_per_mol": {"ωB97M-V electronic energy": 105.4, "spin–orbit shift": 0.0, "PBE0-D3(BJ) zero-point energy": -19.2, "heating to 298 K": 2.5}, "PBE0-D3(BJ)_entropy_at_298_K_J_per_mol_K": 140, "ωB97M-V_Gibbs_energy_at_1_bar_kJ_per_mol": {"298 K": 47, "500 K": 18, "700 K": -10}, "D3(BJ)_dispersion's_part_of_PBE0's_value_kJ_per_mol": 10.5}, "barrier": {"path": "One step, in the reactant's spin, in which a hydrogen moves from the ligand's β carbon to the centre, through a four-membered ring. No other mechanism was searched, and one may be faster.", "search": "It's the lowest found in 16 tries with the learned potential OrbMol-v2, refined in PBE0-D3(BJ). It was followed downhill to both sides in PBE0-D3(BJ) too.", "check_against_measurements": "This reaction counts as unchecked, as the check had too few cases like it. A check on 9 measured activation energies (of β-hydride elimination from alkyls of B, Al and Ga, and of the decay of SiH4, Si2H6 and GeH4) missed its marks, as only 5 gave a saddle in PBE0. With ωB97M-V added for such saddles, 9 of the same cases give one, and ωB97M-V is off by a mean of 10 kJ/mol (6.3%), and most on Si2H6, whose saddle lies under its products. Its changes between like molecules are 83% off, and too few are clear for a verdict.", "from_the_separate_reactants_to_the_saddle_without_tunnelling": {"enthalpy_at_298_K_kJ_per_mol": {"ωB97M-V": 344.9, "PBE0-D3(BJ)": 333.8, "r²SCAN-D4": 323.4, "ωB97M(2)": 352.3, "CCSD(T)": 348.5}, "agreement": "The 5 values agree on its sign. They span 29 kJ/mol, or 8% of ωB97M-V's.", "its_parts_kJ_per_mol": {"ωB97M-V electronic energy": 364.0, "spin–orbit shift": 0.2, "PBE0-D3(BJ) zero-point energy": -18.5, "heating to 298 K": -0.8}, "PBE0-D3(BJ)_entropy_at_298_K_J_per_mol_K": 0, "ωB97M-V_Gibbs_energy_at_1_bar_kJ_per_mol": {"298 K": 345, "500 K": 344, "700 K": 344}, "D3(BJ)_dispersion's_part_of_PBE0's_value_kJ_per_mol": -0.7}, "saddle_in_PBE0-D3(BJ)": {"imaginary_wavenumber_cm⁻¹": 1126, "breaking": [{"bond": "C–H", "length_Å": 1.728, "order": 0.26}, {"bond": "Sn–C", "length_Å": 2.449, "order": 0.3}], "forming": [{"bond": "Sn–H", "length_Å": 1.939, "order": 0.35}], "moving_hydrogen's_intrinsic_charge_e": -0.23, "centre's_intrinsic_charge_e": 0.83, "atoms_Å": "Sn 0.000 0.000 0.000; H -0.789 -1.534 -0.094; H -1.382 1.038 0.418; H 1.229 0.390 1.126; C 1.072 0.488 -2.264; C 0.133 1.473 -1.952; C -1.261 1.500 -2.496; H 0.827 -0.285 -2.985; H 2.129 0.692 -2.159; H 1.365 -0.785 -1.132; H 0.509 2.384 -1.496; H -2.008 1.655 -1.708; H -1.508 0.565 -3.005; H -1.388 2.311 -3.220"}}, "rates": {"method": "Transition-state theory for this one path, with no tunnelling or recrossing. It's capped where the step or its reverse would outrun the collisions of hard spheres 5 Å across. It's the forward rate alone, in the high-pressure limit, so a small molecule at a reactor's pressure can be far slower, and a surface far faster. The rates aren't checked against measurements, and an error of 10 kJ/mol changes one 8-fold at 300 °C. The methods share their entropies, whose error can be tenfold too, and isn't in the spread.", "200 °C": {"log10_of_the_rate_per_s": {"ωB97M-V": -25.0, "PBE0-D3(BJ)": -23.8, "r²SCAN-D4": -22.7, "ωB97M(2)": -25.9, "CCSD(T)": -25.4}, "spread_across_methods_in_powers_of_ten": 3.2, "in_ωB97M-V": {"set_by": "the saddle", "ΔH_kJ_per_mol": 345, "log10_of_the_prefactor_of_exp(−ΔH/RT)_per_s": 13.0}}, "300 °C": {"log10_of_the_rate_per_s": {"ωB97M-V": -18.3, "PBE0-D3(BJ)": -17.3, "r²SCAN-D4": -16.3, "ωB97M(2)": -19.0, "CCSD(T)": -18.6}, "spread_across_methods_in_powers_of_ten": 2.6, "in_ωB97M-V": {"set_by": "the saddle", "ΔH_kJ_per_mol": 345, "log10_of_the_prefactor_of_exp(−ΔH/RT)_per_s": 13.1}}, "400 °C": {"log10_of_the_rate_per_s": {"ωB97M-V": -13.5, "PBE0-D3(BJ)": -12.7, "r²SCAN-D4": -11.9, "ωB97M(2)": -14.1, "CCSD(T)": -13.8}, "spread_across_methods_in_powers_of_ten": 2.2, "in_ωB97M-V": {"set_by": "the saddle", "ΔH_kJ_per_mol": 345, "log10_of_the_prefactor_of_exp(−ΔH/RT)_per_s": 13.2}}}, "species": [{"species": "SnH3(iPr)", "name": "trihydrido(isopropyl)tin", "formula": "C3H10Sn", "spin": "singlet", "starts_relaxed": {"by the learned potential": 16, "by DFT, until clearly higher": 2}, "in_PBE0-D3(BJ)": {"bonds_to_the_centre": [{"ligand": "H", "count": 3, "distances_Å": {"Sn–H": 1.713}, "bond_order": 0.95, "relaxed_force_constant_N_per_m": 215, "ligand's_intrinsic_charge_e": -0.15}, {"ligand": "iPr", "count": 1, "distances_Å": {"Sn–C": 2.163}, "bond_order": 0.88, "relaxed_force_constant_N_per_m": 198, "ligand's_intrinsic_charge_e": -0.22}], "angles_degrees": {"C–Sn–H": [109, 111], "H–Sn–H": [109]}, "centre's_charge_e": {"intrinsic": 0.66, "Bader": 1.41}, "dipole_moment_D": 1.02, "highest_filled_level_eV": -7.46, "orbital_gap_eV": 7.19, "zero_point_energy_kJ_per_mol": 296.5, "entropy_at_298_K_J_per_mol_K": 353, "strongest_harmonic_infrared_bands_[cm⁻¹,km/mol]": [[446, 61], [680, 226], [722, 91], [1921, 494], [3021, 86]], "atoms_Å": "Sn 0.000 0.000 0.000; H -1.097 0.952 -0.908; H 0.048 0.594 1.607; H 1.563 0.141 -0.688; C -2.035 -2.192 0.618; C -0.635 -2.068 0.037; C 0.368 -2.926 0.792; H -2.068 -1.850 1.657; H -2.365 -3.237 0.613; H -2.771 -1.612 0.056; H -0.655 -2.380 -1.011; H 0.057 -3.977 0.788; H 0.447 -2.619 1.839; H 1.368 -2.877 0.356"}}, {"species": "SnH4", "name": "tin tetrahydride", "formula": "H4Sn", "spin": "singlet", "starts_relaxed": {"by the learned potential": 16, "by DFT, until clearly higher": 3}, "in_PBE0-D3(BJ)": {"bonds_to_the_centre": [{"ligand": "H", "count": 4, "distances_Å": {"Sn–H": 1.706}, "bond_order": 0.96, "relaxed_force_constant_N_per_m": 222, "ligand's_intrinsic_charge_e": -0.14}], "angles_degrees": {"H–Sn–H": [109, 110]}, "centre's_charge_e": {"intrinsic": 0.55, "Bader": 1.38}, "dipole_moment_D": 0.0, "highest_filled_level_eV": -9.16, "orbital_gap_eV": 8.84, "zero_point_energy_kJ_per_mol": 68.0, "entropy_at_298_K_J_per_mol_K": 229, "strongest_harmonic_infrared_bands_[cm⁻¹,km/mol]": [[682, 427], [1955, 525]], "atoms_Å": "Sn 0.000 0.000 0.000; H 1.240 -0.938 -0.701; H 0.524 1.616 0.150; H -0.377 -0.620 1.543; H -1.387 -0.060 -0.990"}}, {"species": "propene", "name": "propene", "formula": "C3H6", "smiles": "C=CC", "spin": "singlet"}], "run_times": ["search over shapes, conformers and spins, with the learned potential OrbMol-v2, 3 runs (5 to 14 atoms): 14 to 29 s each on 4 vCPUs (AMD EPYC).", "PBE0-D3(BJ) relaxations and vibrations, in the DFT code, 3 runs (5 to 14 atoms): 12 to 184 s each on 4 vCPUs (AMD EPYC).", "single points in four functionals, with PBE0's charges and bond orders, in the DFT code, 4 runs (5 to 14 atoms): 25 to 95 s each on 4 vCPUs (AMD EPYC).", "PBE0 single points without and with spin–orbit coupling, in the DFT code, 4 runs (5 to 14 atoms): 4 to 13 s each on 4 vCPUs (AMD EPYC).", "CCSD(T) in a triple-zeta basis, and MP2 in a quadruple-zeta one, in the DFT code, 2 runs (14 atoms): 41 to 80 s each on 16 vCPUs (AMD EPYC, Intel Xeon).", "CCSD(T) in a triple-zeta basis, and MP2 in a quadruple-zeta one, in the DFT code (5 atoms): 11 s on 4 vCPUs (AMD EPYC).", "CCSD(T) in a triple-zeta basis, and MP2 in a quadruple-zeta one, in the DFT code (9 atoms): 7 s on 8 vCPUs (AMD EPYC).", "search for the saddle point, with the learned potential OrbMol-v2 (14 atoms): 195 s on 4 vCPUs (AMD EPYC).", "PBE0-D3(BJ) saddle search and vibrations, in the DFT code (14 atoms): 461 s on 4 vCPUs (AMD EPYC)."]}